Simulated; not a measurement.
{"material": "I4/mmm In(101) on P6₃/mmc MnBi(10-10)", "family": "joints between two conductors", "design": {"substrate": "MnBi", "film": "In", "fit": 1}, "method": "One abrupt interface between two stoichiometric slabs in vacuum, at 0 K, with the film strained to the substrate. Indices are on the axes of each space group's standard setting. Each crystal was relaxed beforehand in r²SCAN+rVV10 in VASP. The learned potential PET-MAD ranked its faces and endings, and with D3 chose the arrangement, and but for magnetic metals and some other magnets set the film's thinning and inner displacements and each slab's far face, which DFT holds as they are. r²SCAN+rVV10 in our DFT code (PAW, 480 eV, dipole correction) relaxed up to 6 Å on each side of the interface, and the same atoms of each slab alone, for up to three pairs of endings. The values are those of the pair with the highest work of separation less the cost of its two cuts, which is the potential's less what the bare slabs gain in DFT.", "check_against_measurements": {"summary": "The works were compared with published values for 30 pairs. The 6 pairs of solid elements, whose values rest on estimated surface energies, were 0.27 J/m² off (root mean square), but the 24 of a metal on a carbide, nitride or boride, mostly measured as liquid drops and then raised by 28% (the median by which the solid metals' calculated surface energies exceed their liquids' measured surface tensions), were 1.3 J/m² too high on average, and their differences hardly beat predicting none (1.15 against 1.26 J/m²). The work functions of 41 faces, nearly all of elements, were 0.31 eV off, and 0.11 eV too low on average. Works between other compounds, and the distance, are unchecked. About a fifth of the library was added after this comparison: most of its magnets, ordered alloys and semimetals, every crystal of over 24 atoms, and those with Pr, Nd or a noble gas.", "properties": {"work of separation": {"bar": "missed, with an error in a change of 1.18 J/m², against a bar of 0.45 and 1.44 for predicting no change", "least_change_taken_as_resolved": "1.45 J/m²"}, "contact potential": {"bar": "missed, with an error in a change of 0.41 eV, against a bar of 0.30 and 0.82 for predicting no change", "least_change_taken_as_resolved": "0.45 eV"}}}, "warnings": ["r²SCAN often makes a magnetic metal's moments too large, as it may MnBi's.", "Nothing tests how far the two crystals would react in time, or whether this interface could be grown. Other faces, endings or oxygen contents can give very different values."], "caution": "Some of these results are doubtful; see the notes after them.", "substrate": {"formula": "MnBi", "space_group": "P6_3/mmc", "face": "(10-10)", "cells_in_the_ending": 1, "outer_planes_before_relaxing": "Bi, Mn₂ at 1.2 Å, Bi at 2.5 Å", "on_the_relaxed_bare_face": "each element's outermost atom lies at a depth of 0.0 Å for Bi and 1.3 Å for Mn", "bare_work_function_eV": 4.41}, "film": {"formula": "In", "space_group": "I4/mmm", "face": "(101)", "cells_in_the_ending": 1, "outer_planes_before_relaxing": "In, In at 2.7 Å", "note": "The lattice lengths are the unstrained crystal's, and the bare levels the strained film's.", "bare_work_function_eV": 3.97}, "fit": "8 cells of In(101) on 3 of MnBi(10-10), with [10-1] along [0001], in 77.0 Å² and 88 atoms; the film is strained by +4.1% and −2.9% in the plane and −0.4% along its normal", "values": {"work_of_separation_J_per_m2": 0.97, "shortest_distance_across_A": 2.87, "contact_potential_eV": -0.44}, "standard_errors": {}, "definitions": {"work_of_separation_J_per_m2": "The energy to part the interface into two relaxed slabs, with the film still strained.", "shortest_distance_across_A": "The shortest distance between an atom of the substrate and one of the film.", "contact_potential_eV": "The film's work function less the substrate's, on the bare faces that join."}, "search": ["the learned potential PET-MAD, with D3's dispersion, relaxed 32 placings, and has a work of separation of 1.25 J/m² for this one", "MnBi ends, before relaxing and in one cell of its face, in Bi, Mn₂ at 1.2 Å, Bi at 2.5 Å", "the potential has no spin, and was given Ti in place of Mn", "in the search, magnetic MnBi kept its bulk's structure throughout"], "other_endings": [], "bonding": "shortest distance across 2.87 Å (In–Mn, the film's atom first); contacts within 1.17 times their covalent radii and 0.7 Å of both atoms' shortest: In–Mn 7.8 per nm² at 2.87–2.94 Å, In–Bi 6.5 per nm² at 3.10–3.37 Å", "magnetism": ["bulk MnBi is ferromagnetic, with 4.0 µB on Mn and 3.9 µB for each formula unit, which came lowest from 6 collinear starts in VASP's r²SCAN before it was relaxed, by 113 meV for each magnetic atom; longer and non-collinear orders weren't tried, and the real crystal's may differ", "in our DFT code's spheres, which differ from VASP's, its magnetic atoms nearest the interface have 4.0 to 4.1 µB on Mn, against 4.2 µB on Mn at the bare face; inside the slab they have 4.1 µB on Mn", "with spins started as in the bulk, the joined cell has 93.8 µB, and its parts 94.3"], "moments_of_the_structures_atoms_bohr_magnetons": [-0.25, 4.2, 4.2, -0.17, -0.17, 4.07, 4.07, -0.17, -0.17, 4.07, 4.07, -0.17, -0.17, 4.08, 4.08, -0.13, -0.25, 4.2, 4.2, -0.17, -0.17, 4.07, 4.07, -0.17, -0.17, 4.07, 4.07, -0.17, -0.17, 4.06, 4.04, -0.14, -0.25, 4.21, 4.21, -0.17, -0.17, 4.07, 4.07, -0.17, -0.17, 4.07, 4.07, -0.17, -0.18, 4.08, 4.05, -0.14, 0.0, 0.0, -0.0, 0.0, 0.0, 0.0, -0.0, -0.0, -0.0, -0.01, -0.0, 0.01, 0.0, 0.0, 0.0, 0.0, 0.0, 0.0, -0.0, -0.01, 0.0, 0.0, -0.0, 0.0, 0.0, 0.0, 0.01, 0.01, 0.0, -0.03, 0.0, 0.0, 0.0, 0.0, -0.01, 0.0, 0.0, 0.0, 0.0, -0.0], "structure": {"cell_A": [[0.0, 5.998, 0.0], [-12.84, 0.0, 0.0], [0.0, 0.0, 40.32]], "symbols": "Bi Mn Mn Bi Bi Mn Mn Bi Bi Mn Mn Bi Bi Mn Mn Bi Bi Mn Mn Bi Bi Mn Mn Bi Bi Mn Mn Bi Bi Mn Mn Bi Bi Mn Mn Bi Bi Mn Mn Bi Bi Mn Mn Bi Bi Mn Mn Bi In In In In In In In In In In In In In In In In In In In In In In In In In In In In In In In In In In In In In In In In", "substrate_atoms": 48, "positions_from_the_learned_potential_A": [[-8.56, 1.5, 6.79], [-6.42, 0.0, 8.03], [-6.42, 3.0, 8.03], [-4.28, 4.5, 9.26], [-6.42, 1.5, 10.5], [-4.28, 0.0, 11.73], [-4.28, 3.0, 11.73], [-6.42, 4.5, 12.97], [-8.56, 1.5, 14.2], [-6.42, 0.0, 15.44], [-6.42, 3.0, 15.44], [-4.28, 4.5, 16.67], [-6.42, 1.5, 17.91], [-8.56, 0.0, 19.15], [-8.56, 3.0, 19.15], [-6.42, 4.5, 20.38], [-4.28, 1.5, 6.79], [-2.14, 0.0, 8.03], [-2.14, 3.0, 8.03], [-0.0, 4.5, 9.26], [-2.14, 1.5, 10.5], [-0.0, 0.0, 11.73], [-0.0, 3.0, 11.73], [-2.14, 4.5, 12.97], [-4.28, 1.5, 14.2], [-2.14, 0.0, 15.44], [-2.14, 3.0, 15.44], [-0.0, 4.5, 16.67], [-2.14, 1.5, 17.91], [-4.28, 0.0, 19.15], [-4.28, 3.0, 19.15], [-2.14, 4.5, 20.38], [-12.84, 1.5, 6.79], [-10.7, 0.0, 8.03], [-10.7, 3.0, 8.03], [-8.56, 4.5, 9.26], [-10.7, 1.5, 10.5], [-8.56, 0.0, 11.73], [-8.56, 3.0, 11.73], [-10.7, 4.5, 12.97], [-12.84, 1.5, 14.2], [-10.7, 0.0, 15.44], [-10.7, 3.0, 15.44], [-8.56, 4.5, 16.67], [-10.7, 1.5, 17.91], [0.0, 0.0, 19.15], [0.0, 3.0, 19.15], [-10.7, 4.5, 20.38], [-1.04, 5.8, 33.53], [-2.65, 4.57, 30.85], [-2.65, 0.41, 28.25], [-1.07, 5.52, 25.76], [-12.32, 4.51, 23.06], [-2.65, 2.8, 33.53], [-4.25, 1.57, 30.85], [-4.25, 3.41, 28.25], [-2.18, 2.67, 23.88], [-0.23, 1.52, 21.68], [-4.25, 5.8, 33.53], [-5.86, 4.57, 30.85], [-5.86, 0.41, 28.25], [-4.22, 1.6, 25.84], [-2.54, 5.72, 23.16], [-5.86, 2.8, 33.53], [-7.46, 1.57, 30.85], [-7.46, 3.41, 28.25], [-6.46, 1.38, 23.87], [-4.45, 1.54, 21.65], [-7.46, 5.8, 33.53], [-9.07, 4.57, 30.85], [-9.07, 0.41, 28.25], [-7.0, 4.92, 25.64], [-5.14, 4.2, 23.3], [-9.07, 2.8, 33.53], [-10.67, 1.57, 30.85], [-10.67, 3.41, 28.25], [-8.75, 2.13, 25.69], [-8.49, 1.49, 21.66], [-10.67, 5.8, 33.53], [-12.28, 4.57, 30.85], [-12.28, 0.41, 28.25], [-10.39, 5.03, 25.59], [-8.64, 4.45, 22.85], [-12.28, 2.8, 33.53], [-1.04, 1.57, 30.85], [-1.04, 3.41, 28.25], [-12.54, 2.44, 25.73], [-10.77, 1.38, 23.58]], "relaxed_positions_A": [[-8.56, 1.5, 6.79], [-6.42, 0.0, 8.03], [-6.42, 3.0, 8.03], [-4.28, 4.5, 9.26], [-6.42, 1.5, 10.5], [-4.28, 0.0, 11.73], [-4.28, 3.0, 11.73], [-6.42, 4.5, 12.97], [-8.56, 1.5, 14.2], [-6.43, -0.0, 15.44], [-6.42, 3.0, 15.44], [-4.28, 4.5, 16.66], [-6.42, 1.49, 17.91], [-8.55, 0.01, 19.17], [-8.54, 2.98, 19.18], [-6.38, 4.51, 20.42], [-4.28, 1.5, 6.79], [-2.14, 0.0, 8.03], [-2.14, 3.0, 8.03], [0.0, 4.5, 9.26], [-2.14, 1.5, 10.5], [0.0, 0.0, 11.73], [0.0, 3.0, 11.73], [-2.14, 4.5, 12.97], [-4.28, 1.5, 14.2], [-2.14, 0.0, 15.44], [-2.14, 3.0, 15.44], [0.0, 4.5, 16.67], [-2.15, 1.5, 17.91], [-4.28, 0.01, 19.14], [-4.29, 2.99, 19.12], [-2.15, 4.46, 20.33], [-12.84, 1.5, 6.79], [-10.7, 0.0, 8.03], [-10.7, 3.0, 8.03], [-8.56, 4.5, 9.26], [-10.7, 1.5, 10.5], [-8.56, 0.0, 11.73], [-8.56, 3.0, 11.73], [-10.7, 4.5, 12.97], [-12.84, 1.5, 14.2], [-10.7, -0.0, 15.44], [-10.7, 3.0, 15.45], [-8.56, 4.5, 16.69], [-10.7, 1.49, 17.93], [-0.02, 0.01, 19.15], [-0.01, 2.98, 19.14], [-10.72, 4.49, 20.32], [-1.04, 5.81, 33.51], [-2.64, 4.58, 30.83], [-2.64, 0.41, 28.23], [-1.03, 5.52, 25.76], [-12.33, 4.48, 23.06], [-2.64, 2.81, 33.51], [-4.25, 1.58, 30.83], [-4.24, 3.41, 28.23], [-2.17, 2.7, 23.88], [-0.21, 1.53, 21.65], [-4.25, 5.81, 33.51], [-5.85, 4.58, 30.83], [-5.85, 0.41, 28.23], [-4.2, 1.6, 25.82], [-2.53, 5.74, 23.13], [-5.85, 2.81, 33.51], [-7.46, 1.58, 30.83], [-7.45, 3.41, 28.23], [-6.48, 1.4, 23.89], [-4.5, 1.56, 21.6], [-7.46, 5.81, 33.51], [-9.06, 4.58, 30.83], [-9.06, 0.41, 28.23], [-7.04, 4.95, 25.65], [-5.1, 4.19, 23.35], [-9.06, 2.81, 33.51], [-10.67, 1.58, 30.83], [-10.66, 3.41, 28.23], [-8.77, 2.16, 25.7], [-8.48, 1.49, 21.65], [-10.67, 5.81, 33.51], [-12.27, 4.58, 30.83], [-12.27, 0.41, 28.23], [-10.39, 5.03, 25.6], [-8.67, 4.45, 22.88], [-12.27, 2.81, 33.51], [-1.04, 1.58, 30.83], [-1.03, 3.41, 28.23], [-12.52, 2.46, 25.73], [-10.76, 1.33, 23.56]], "largest_force_eV_per_A": 0.056}, "notes_on_the_results": {"warnings": ["The joined cell has rearranged, moving an atom of In in In by 2.2 Å, and another search could end elsewhere.", "The calculated cell of In differs in shape from its measured one by over 5%, so the fit and the strains may not be the real crystal's.", "In the joined cell, through much of the slab of In, some distances between neighbours have changed by about 0.5 Å beyond any strain, so it may no longer have the structure that is named."]}, "run_times": ["structure search with the learned potential PET-MAD and D3 (88 atoms): 157 s on 16 vCPUs (AMD EPYC).", "r²SCAN+rVV10 relaxation of a slab in our DFT code, 3 runs (40 to 88 atoms): 36 to 518 s each on 16 vCPUs (AMD EPYC).", "r²SCAN+rVV10 single point of a slab in our DFT code (88 atoms): 297 s on 60 vCPUs (AMD EPYC).", "r²SCAN+rVV10 single point of a slab in our DFT code, 2 runs (40 to 48 atoms): 57 to 114 s each on 16 vCPUs (AMD EPYC)."]}